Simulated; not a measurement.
{"formula": "C4H10Cl2CuN2O4", "space_group": "C2/c", "property": "relaxed structure and formation energy", "method": {"name": "r²SCAN+rVV10", "program": "dft", "known_error": "On molecular and organic crystals with hydrogen in our tests, none with a Hubbard U, it put 14 formation energies 0.1 eV per atom below their measured enthalpies, and made volumes 5% too small, on average. Its competing phases and elements may have used any of our builds. Put on one zero, their energies agreed within 0.13 meV per atom in nine of ten, but about one magnetic run in fifty ended in another state."}, "notes": ["The hull is built from a list of measured and predicted phases of these elements, in the same method. Most of those were relaxed by a learned potential and then loosely by DFT, which in a few left the potential's cell as it was.", "In our tests the cohesive energies of 22 transition metals missed by 0.4 eV per atom on average, and a compound carries its elements' errors in proportion.", "The formation energy leaves out zero-point energy, which matters with so much hydrogen, and in our tests those of compounds rich in N–H bonds lay 0.06 to 0.19 eV per atom below their measured enthalpies.", "The cohesive energy is relative to free atoms, and not to free molecules.", "An organic compound can lie far above the hull and still keep, since its bonds change only over high barriers.", "The groups are judged by their atoms' distances, and leave out bonds to metals.", "A label such as H1 counts that element's sites, in the structure's order.", "The formation energy is relative to N₂ molecules, H₂ molecules, fcc Cu, graphite, O₂ molecules and Cl₂ molecules.", "Our list of phases has no other structure of this formula, so none was compared.", "r²SCAN binds monovalent Cu in oxides too weakly against divalent Cu and the metal, by about 0.1 eV for each Cu atom in our test against measurement. So it makes Cu₂O unstable against CuO and Cu, though the real one is stable. r²SCAN binds monovalent Cu in halides too weakly against divalent Cu and the metal, by 0.3 to 0.5 eV for each Cu atom in our tests against measurement. So it makes the real CuCl, CuBr and CuI unstable, and halides with less Cu too stable.", "Its gap is called direct or indirect in the zone of the magnetic cell, which is twice as large as the crystal's primitive cell and folds its bands.", "Without a U, the gap in r²SCAN+rVV10 of a compound with moments on an open d shell can be several times too narrow.", "r²SCAN+rVV10 can choose the wrong magnetic order, or give one to a crystal that really has none."], "structure": {"cell": {"a": 20.657, "b": 3.892, "c": 15.206, "beta": 132.71}, "sites": [["N", "8f", 0.0449, 0.1281, 0.4708], ["H", "8f", 0.0194, 0.2813, 0.6503], ["H", "8f", 0.0793, 0.2122, 0.4485], ["H", "8f", 0.0827, 0.0918, 0.1982], ["H", "8f", 0.1995, 0.3965, 0.1132], ["H", "8f", 0.2157, 0.3374, 0.8041], ["Cu", "4c", 0.25, 0.25, 0], ["C", "8f", 0.0342, 0.0685, 0.6193], ["C", "8f", 0.078, 0.2065, 0.5792], ["O", "8f", 0.1453, 0.3898, 0.6494], ["O", "8f", 0.2337, 0.2235, 0.1118], ["Cl", "8f", 0.1321, 0.4038, 0.3774]], "relaxed_in": "r²SCAN+rVV10", "before_relaxation": {"source": "a measured one from the Crystallography Open Database", "space_group": "C2/c", "cell": {"a": 20.773, "b": 3.969, "c": 15.224, "beta": 132.19}, "sites": [["N", "8f", 0.0428, 0.13, 0.4686], ["H", "8f", 0.0207, 0.2521, 0.6458], ["H", "8f", 0.0745, 0.2159, 0.455], ["H", "8f", 0.0776, 0.0827, 0.189], ["H", "8f", 0.2085, 0.4021, 0.1196], ["H", "8f", 0.2185, 0.3052, 0.8084], ["Cu", "4c", 0.25, 0.25, 0], ["C", "8f", 0.0352, 0.063, 0.6193], ["C", "8f", 0.0773, 0.2022, 0.5775], ["O", "8f", 0.1437, 0.3801, 0.6468], ["O", "8f", 0.2366, 0.2422, 0.1146], ["Cl", "8f", 0.1344, 0.407, 0.3803]]}}, "values": {"formation_energy_eV_per_atom": -0.655, "energy_above_hull_meV_per_atom": 123, "cohesive_energy_eV_per_atom": 4.22, "band_gap_eV": 1.75, "gap_is_direct": true, "least_direct_gap_eV": 1.75, "density_g_per_cm3": 2.1, "volume_Å3_per_atom": 9.76, "magnetic_order": "antiferromagnetic", "kind_of_order_is_decided_in_this_method": true, "net_moment_μB_per_formula_unit": 0.0, "covalent_groups_of_non_metals_per_formula_unit": {"C4H6N2O2": 1, "H2O": 2}, "dimensions_of_bonding": 0, "is_polar": false, "nearest_neighbours_Å": {"H–O": 0.99, "N–H": 1.03, "H–C": 1.09, "C–O": 1.25, "Cu–O": 1.95, "H–Cl": 2.13}, "neighbours": {"N": "1 H at 1.03 Å and 2 C at 1.32 and 1.45 Å (C–N–C 127°)", "H1 and H3": "1 C at 1.09 to 1.10 Å", "H2": "1 N at 1.03 Å, facing 1 Cl at 2.13 Å (N–H···Cl 172°)", "H4": "1 O at 0.99 Å, facing 1 O at 1.76 Å (O–H···O 161°)", "H5": "1 O at 0.99 Å, facing 1 O at 1.75 Å (O–H···O 163°)", "Cu": "2 O at 1.95 Å (180° apart) and 4 Cl (2 at 2.25 and 2 at 3.12 Å) [CuO₂Cl₂ square]", "C1": "2 H at 1.09 and 1.10 Å (106° apart), 1 N at 1.45 Å and 1 C at 1.49 Å (N–C–C 114°)", "C2": "1 O at 1.25 Å, 1 N at 1.32 Å (O–C–N 122°) and 1 C at 1.49 Å", "O1": "1 C at 1.25 Å", "O2": "2 H at 0.99 Å (106° apart) and 1 Cu at 1.95 Å", "Cl": "1 H at 2.13 Å (bonded to another atom) and 2 Cu at 2.25 and 3.12 Å (Cu–Cl–Cu 91°)"}, "shortest_distances_of_other_pairs_Å": {"Cu–Cu": 3.89}, "lowest_mixture_of_other_formulas": [{"formula": "NH4Cl", "space_group": "P-43m", "share_of_atoms": 0.522, "formation_energy_eV_per_atom": -0.706, "structure_is_from": "the Materials Project"}, {"formula": "CO2", "space_group": "Pa-3", "share_of_atoms": 0.196, "formation_energy_eV_per_atom": -1.384, "structure_is_from": "the Materials Project"}, {"formula": "H2O", "space_group": "R-3", "share_of_atoms": 0.13, "formation_energy_eV_per_atom": -1.067, "structure_is_from": "the Materials Project"}, {"formula": "C", "share_of_atoms": 0.109}, {"formula": "Cu", "share_of_atoms": 0.043}], "energy_above_that_mixture_meV_per_atom": 123}, "measured": ["Measured at 120 K: a = 20.773 Å, b = 3.969 Å, c = 15.224 Å and β = 132.19° (Sarangarajan et al., Acta Crystallographica C, 2008; COD 2016719). The relaxed volume is 3.4% smaller. In the measured cell, the relaxed fractional coordinates put every atom but H within 0.09 Å of its measured place, and every H within 0.19 Å. A measured place of H is often rough, above all where it was found with X-rays, which hardly see H and put it too near the atom that it is bonded to.", "Measured: volume 10.11 Å³/atom (120 K, diffraction)."], "notes_on_the_results": {"notes": ["DFT reaches this structure both by itself and after a learned potential has taken the relaxation's first steps. No distortion of lower symmetry was looked for, except any that an order of spins or orbitals brings, so the crystal may be unstable against one.", "Through its 2 O and 4 Cl, Cu shares edges with 2 Cu. That count leaves out N and C.", "The strongest bonds, judged by their lengths, form separate C₄H₆O₂N₂ and CuO₂H₄Cl₂ groups, and the shortest contact between those is H–O at 1.75 Å. Between atoms other than H it is O–O at 2.70 Å.", "The relaxed crystal is itself among the listed phases, and the Materials Project or the COD lists a sample in its space group."]}, "run_times": {"relaxation_and_ground_state": ["The learned potential PET-MAD, first guess at the structure, which DFT may not use (46 atoms): 21 s on 4 vCPUs (AMD EPYC).", "r²SCAN+rVV10 single point, 13 runs (spin-polarised): from 8 s (46 atoms, 20 k-points, light settings) to 17 s (92 atoms, 12 k-points, light settings) on 16 vCPUs, summing to 2.7 min.", "r²SCAN+rVV10 single point (46 atoms, 12 k-points, light settings): 11 s on 4 vCPUs (AMD EPYC).", "r²SCAN+rVV10 relaxation, 5 runs (spin-polarised): from 21 s (46 atoms, 80 k-points, 2 steps) to 50 s (92 atoms, 48 k-points, 2 steps) on 16 vCPUs (AMD EPYC), summing to 2.6 min.", "r²SCAN+rVV10 single point with band energies, 2 runs (92 atoms, 48 k-points, spin-polarised): 45 s (bands at 8 k-points) and 1.7 min (bands at 73 k-points) on 16 vCPUs (AMD EPYC).", "Together these used 2.1 vCPU-hours."]}}